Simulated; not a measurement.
{"formula": "Os2Si3", "space_group": "Pbcn", "property": "relaxed structure and ground state", "method": {"name": "AM05", "program": "VASP 6.6.1", "in_general": "The crystal is relaxed with density functional theory in VASP, a plane-wave PAW code, using AM05, a GGA functional, with spin. DFT starts from a learned potential's guess (PET-MAD or PET-OMat) where that lies near the starting structure, and from the starting structure too where the guess goes far. A few collinear magnetic orders are tried wherever a moment survives, and the relaxation keeps the starting symmetry unless such an order lowers it. All this is at 0 K, for perfectly ordered crystals, without zero-point energy, spin–orbit coupling, a Hubbard U or long-range dispersion forces. VASP gives the energies, forces and stresses, and our own optimiser moves the atoms and the cell, with the stress corrected for the finite cutoff."}, "structure": {"cell": {"a": 11.099, "b": 8.954, "c": 5.56}, "sites": [["Os", "4c", 0, 0.0387, 0.25], ["Os", "4c", 0, 0.576, 0.25], ["Os", "8d", 0.2456, 0.1868, 0.2352], ["Si", "8d", 0.0736, 0.2054, 0.9427], ["Si", "8d", 0.1299, 0.392, 0.3932], ["Si", "8d", 0.1816, 0.063, 0.5883]], "relaxed_in": "AM05", "starting_structure": "a calculated one from the Materials Project", "before_relaxation": {"space_group": "Pbcn", "cell": {"a": 11.195, "b": 8.966, "c": 5.598}, "sites": [["Os", "4c", 0, 0.0371, 0.25], ["Os", "4c", 0, 0.577, 0.25], ["Os", "8d", 0.2448, 0.1872, 0.2374], ["Si", "8d", 0.0745, 0.2043, 0.9418], ["Si", "8d", 0.1312, 0.3951, 0.397], ["Si", "8d", 0.1809, 0.0633, 0.5894]]}}, "values": {"volume_Å3_per_atom": 13.81, "density_g_per_cm3": 11.17, "formation_energy_eV_per_atom": -0.525, "band_gap_eV": 0.83, "least_direct_gap_eV": 0.83, "magnetic_order": "none"}, "notes_on_the_results": {"notes": ["Relaxed Os₂Si₃: space group Pbcn, 40 atoms in the primitive cell, 13.81 Å³ per atom, 11.17 g/cm³", "Neighbours: Os1 has 8 Si at 2.39 to 2.77 Å and 4 Os (2 at 2.86 and 2 at 3.03 Å). Os2 has 6 Si (2 at 2.33, 2 at 2.38 and 2 at 2.47 Å) and 4 Os (2 at 2.99 and 2 at 3.09 Å). Os3 has 7 Si at 2.36 to 2.52 Å and 4 Os (1 at 2.99, 2 at 3.00 and 1 at 3.03 Å). Si1 has 5 Os at 2.38 to 2.57 Å and 3 Si (1 at 2.64, 1 at 2.69 and 1 at 2.80 Å). Si2 has 4 Os at 2.33 to 2.47 Å and 2 Si at 2.72 and 2.81 Å. Si3 has 5 Os at 2.36 to 2.77 Å and 4 Si at 2.64 to 2.81 Å.", "Formation energy: −0.525 eV per atom, from hcp Os (space group P6_3/mmc) and Si (space group Fd-3m).", "Magnetism: no moments survive from a start with parallel spins.", "Band gap (AM05): 0.83 eV, direct, at Γ."]}, "run_times": {"this_calculation": ["The learned potential PET-MAD, first guess at the structure, which DFT may not use (40 atoms): 28 s on 4 vCPUs (AMD EPYC).", "VASP, AM05 single point, 3 runs (40 atoms): from 97 s (8 k-points, spin-polarised, light settings) to 3.1 min (64 k-points) on 32 vCPUs (Intel Xeon), summing to 6.8 min.", "The learned potential PET-OMat, finite-difference Hessian to precondition DFT's relaxation (40 atoms): 9 s on 4 vCPUs (Intel Xeon).", "VASP, AM05 relaxation (40 atoms, 24 k-points, 4 steps): 8.1 min on 32 vCPUs (AMD EPYC).", "VASP, AM05 single point with band energies (40 atoms, 54 k-points, bands at 84 k-points): 11 min on 32 vCPUs (AMD EPYC).", "Together these used 14 vCPU-hours."]}}